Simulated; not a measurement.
{"formula": "Tl2TeI2Cl4", "space_group": "I4/m", "property": "refractive index and optical absorption", "method": {"name": "r²SCAN+rVV10 by independent particles, moved to HSE06's gap, without excitons, local fields, phonons or spin–orbit coupling", "program": "dft", "known_error": "In our tests on 54 crystals with direct gaps over 1.2 eV, it missed the refractive index measured below the gap by 3% on average, while Abbe numbers were about a quarter too high, and absorption near the edge was often only half the measured."}, "notes": ["The onsets share the error of HSE06's gap. In our tests on 150 semiconductors to which it gave 1 to 4 eV, HSE06 missed the measured gap by 0.3 eV on average, and was up to about 1 eV too narrow in ionic ones.", "In our tests on five halides of Tl or Pb, HSE06's gap with the coupling was 0.4 to 1.0 eV narrower than the measured one.", "Coordinates of k are in the reciprocal axes of the conventional cell.", "The remaining notes are on the crystal's structure and ground state.", "Without spin–orbit coupling, the gap in r²SCAN+rVV10 of a halide of Tl or Pb is typically about 10% too narrow."], "caution": "Some of these results are doubtful; see the notes after them.", "values": {"refractive_index_at_long_wavelengths": 2.44, "electronic_permittivity": 5.97, "refractive_index_at_589_nm": 2.73, "refractive_index_at_589_nm_by_polarisation": {"across c": 2.5, "along c": 3.14}, "birefringence_at_long_wavelengths": 0.314, "birefringence_at_589_nm": 0.645, "abbe_number": null, "onset_of_direct_absorption_at_1_per_μm_eV": 2.79, "onset_above_band_gap_eV": 0.42, "onset_of_direct_absorption_at_10_per_μm_eV": 2.81, "direct_absorption_at_589_nm_per_μm": 0, "efficiency_of_an_ideal_solar_cell_0.5_μm_thick_by_direct_absorption_percent": 6.0}, "structure": {"cell": {"a": 7.208, "c": 11.088}, "sites": [["Tl", "4d", 0, 0.5, 0.25], ["Te", "2a", 0, 0, 0], ["I", "4e", 0, 0, 0.2657], ["Cl", "8h", 0.1764, 0.3064, 0]], "relaxed_in": "r²SCAN+rVV10", "starting_structure": "a calculated one, made by putting other elements into a structure from the Materials Project or the Crystallography Open Database and relaxing it with the learned potential PET-OMat"}, "ground_state": {"method": "r²SCAN+rVV10", "program": "dft", "energy_above_hull_meV_per_atom": 8, "magnetic_order": "none"}, "notes_on_the_results": {"notes": ["Every transition is moved up by 0.42 eV, which makes the least direct gap 2.79 eV, as in HSE06. The band gap in HSE06 is 2.37 eV, and without phonons nothing is absorbed between the two.", "The transition across r²SCAN+rVV10's least direct gap, at the zone-boundary point k = (0.5, 0, 0.5), is allowed: its Kane energy 2|p|²/m is 1.48 eV, as a mean over polarisations (0.16 across c and 4.1 along c).", "Up to 10 eV, the mean ε₂, smoothed by 0.1 eV, has peaks of 7.6 at 3.0 eV, 5.8 at 3.9 eV and 9.9 at 5.2 eV.", "The mean index rises by 0.3942 from 656 to 486 nm, for an Abbe number of 4.4, which doesn't count, since with phonons the crystal would absorb some of that light across its indirect gap.", "Sunlight (AM1.5G) offers 7.9 mA/cm² above the band gap of 2.37 eV, of which a film 500 nm thick on a mirror, with no reflection at its front, absorbs 3.2 by direct transitions. With only the radiative loss of a perfect absorber with that gap, a film's efficiency would be 6.0%. With so indirect a gap a real film also absorbs with a phonon's help, as silicon does, and could be far more efficient.", "Spin–orbit coupling, which is left out, narrows the least direct gap by 0.20 eV, and may move the onsets by as much."]}, "run_times": {"this_property": ["HSE06 single point with band energies (9 atoms, 32 k-points, bands at 3 k-points): 15 s on 16 vCPUs (Intel Xeon).", "r²SCAN+rVV10 single point with independent-particle optics (9 atoms, 4×4×4 k-mesh, 103 bands, k·p interpolation between the k-points): 32 s on 4 vCPUs (AMD EPYC).", "r²SCAN+rVV10 single point with independent-particle optics (9 atoms, 4×4×4 k-mesh, 1 k-point for the optics, 18 empty bands): 26 s on 4 vCPUs (AMD EPYC).", "Together these used 7.9 vCPU-minutes."]}}